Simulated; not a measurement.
{"formula": "NiCu", "space_group": "Pmmn", "property": "magnetocrystalline anisotropy and orbital moments", "method": {"name": "r²SCAN with spin–orbit coupling, in the projected form, by second variation, summed by tetrahedra", "program": "dft", "known_error": "On 20 ferromagnetic metals in our tests, given their measured structures and orders, it had the measured easy direction for 16 and the anisotropy constant within a factor of two for 10, but another order can reverse its sign. r²SCAN has no unique form for spins that can tilt. On 60 random magnets with small cells, in the DFT code but with smearing, older PAW data and coarser k-meshes, the spin–orbit part in its multicollinear form, which we trust less, differed from the projected form's by a median of 21%, and had the other sign for 6. In the projected form, second variation came within 10% of self-consistent runs for 56 of the 58 of those that had both."}, "notes": ["The anisotropy field is 2K/M, the magnetic hardness is √(K/μ₀M²), and the bound on the energy product is for a coercivity as large as that field.", "The anisotropy is for 0 K, and includes the dipolar energy. We haven't tested the orbital moments against measurements.", "The remaining notes are on the crystal's structure and ground state.", "r²SCAN can give a metal moments that are too large, or that the real one lacks, and can choose the wrong order."], "caution": "The crystal's structure or ground state is in some doubt; see the notes after the results.", "values": {"anisotropy_constant_MJ_per_m3": 1.0, "anisotropy_energy_meV_per_magnetic_atom": 0.14, "easy_axis": "a", "hard_axis": "c", "direction_is_clear_of_the_k_point_error": true, "anisotropy_field_T": 8.7, "magnetic_hardness_parameter": 3.87, "bound_on_the_energy_product_kJ_per_m3": 17, "spin_magnetisation_T": 0.29, "orbital_moments_μB": {"spins along a": {"Ni": 0.057}, "spins along b": {"Ni": 0.048}}}, "structure": {"origin_choice": 2, "cell": {"a": 2.483, "b": 4.08, "c": 4.314}, "sites": [["Ni", "2a", 0.25, 0.25, 0.0724], ["Cu", "2b", 0.25, 0.75, 0.4207]], "relaxed_in": "r²SCAN", "starting_structure": "a calculated one from the Alexandria database"}, "ground_state": {"method": "r²SCAN", "program": "dft", "energy_above_hull_meV_per_atom": 62, "magnetic_order": "ferromagnetic", "kind_of_order_is_decided_in_this_method": false}, "notes_on_the_results": {"notes": ["Spin–orbit coupling is added to the collinear state by second variation. In r²SCAN the spin moments within atomic spheres are Ni 0.60 μB.", "The easiest direction is a. Spins along b cost 0.136 meV per magnetic atom more, and along c, the hardest, 0.183. The barrier between the first two is K = 1.00 MJ/m³, to within about 0.06 from the k-points and how they are summed.", "In meV per magnetic atom, the energy along b less that along a is made of +0.119 from spin–orbit coupling in second variation with smearing, +0.016 from removing the smearing and +0.000 from the dipolar fields between the atoms (without a sample's shape). Half the change in each element's spin–orbit energy is Ni +0.110, Cu +0.006. That splits what two elements cause together equally between them, and would add up to the first part if second order were exact.", "Orbital moments are means over a site's atoms, projected on orthogonalised (Löwdin) atomic orbitals, in second variation, and positive where parallel to the atom's spin.", "The dipolar part is summed over the spin density of the run without spin–orbit coupling. It leaves out each atom's field on itself, taking an atom to be all the points that lie nearest to it.", "In its projected form, r²SCAN sees the spin density only along the direction that is being tested, so a tilt of the spins away from that direction has no exchange field.", "The finest k-mesh has 27,648 points. The directions' energies are summed on it by tetrahedra, which have no smearing but converge more slowly with the k-mesh. The density, the spin and orbital moments and the elements' shares have a Gaussian smearing of 0.1 eV. The PAW data and the cutoff, of 528 eV, are the defaults of the DFT code.", "The remaining notes are on the crystal's structure and ground state.", "Another structure of this formula, one from the Materials Project in space group R-3m, lies 23 meV per atom below the crystal.", "The magnetic order is undecided, since the lowest states are too close to rank with confidence."]}, "run_times": {"this_property": ["r²SCAN single point (4 atoms, 1,024 k-points, spin-polarised): 15 s on 4 vCPUs (Intel Xeon).", "NumPy and SciPy, dipolar sum over the spin density: 2 s on 4 vCPUs (Intel Xeon).", "r²SCAN single point with force-theorem magnetic anisotropy, continued from the converged state, 2 runs (4 atoms, 1,024 k-points, spin-polarised): 1.7 min (8,192-point k-mesh for the non-self-consistent bands) and 3.6 min (27,648-point k-mesh for the non-self-consistent bands) on 4 vCPUs (Intel Xeon).", "Together these used 23 vCPU-minutes."]}}